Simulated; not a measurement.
{"formula": "PbBrF", "space_group": "P4/nmm", "property": "relaxed structure and ground state", "method": {"name": "HSEsol", "program": "dft", "in_general": "The crystal is relaxed with density functional theory in a plane-wave PAW code, using HSEsol, a hybrid of PBEsol with a quarter of exact exchange at short range, with spin. DFT starts from a learned potential's guess (PET-MAD or PET-OMat) where that lies near the starting structure, and from the starting structure too where the guess goes far. A few collinear magnetic orders are tried wherever a moment survives, and the relaxation keeps the starting symmetry unless such an order lowers it. All this is at 0 K, for perfectly ordered crystals, without zero-point energy, spin–orbit coupling, a Hubbard U or long-range dispersion forces. Here r²SCAN relaxes each crystal first and searches its magnetic orders. HSEsol then relaxes it again on a coarser k-mesh, and its energy is corrected to the usual mesh by the change that r²SCAN shows between the two. In HSE06, where we tested it, that leaves an error of about 2 meV per atom in an insulator, and up to 20 in a metal. Where both functionals give a crystal no moments and a gap of over 0.15 eV, and r²SCAN shows that the coarser mesh displaces its structure, that is corrected in the same way.", "caveats": ["Spin–orbit coupling, which is left out, may narrow this gap. In our tests on 186 insulators with lead, pooled over methods from PBE and r²SCAN to hybrids and G₀W₀, it took 0.3 eV off the gap in the median, and up to 1.4.", "HSEsol keeps HSE06's screening length, which HSE06's authors chose partly by its agreement with 13 solids' measured band gaps, and this crystal may have been among them."]}, "structure": {"origin_choice": 2, "cell": {"a": 4.136, "c": 7.569}, "sites": [["Pb", "2c", 0.25, 0.25, 0.192], ["Br", "2c", 0.25, 0.25, 0.6496], ["F", "2a", 0.75, 0.25, 0]], "relaxed_in": "HSEsol", "starting_structure": "a measured one from the Crystallography Open Database", "before_relaxation": {"space_group": "P4/nmm", "origin_choice": 2, "cell": {"a": 4.18, "c": 7.59}, "sites": [["Pb", "2c", 0.25, 0.25, 0.195], ["Br", "2c", 0.25, 0.25, 0.65], ["F", "2a", 0.75, 0.25, 0]]}}, "values": {"volume_Å3_per_atom": 21.58, "density_g_per_cm3": 7.85, "formation_energy_eV_per_atom": -1.72, "band_gap_eV": 3.37, "least_direct_gap_eV": 3.37, "magnetic_order": "none"}, "measured": ["Measured at an unlisted temperature: a = 4.180 Å and c = 7.590 Å (Bannister, Mineralogical Magazine and Journal of the Mineralogical Society, 1935; COD 9011785). Cells that old were often given in kX units, and so may be 0.2% too short. The relaxed volume is 2.4% smaller. In the measured cell, the relaxed fractional coordinates put every atom within 0.03 Å of its measured place."], "notes_on_the_results": {"notes": ["Relaxed PbBrF: space group P4/nmm, 6 atoms in the primitive cell, 21.58 Å³ per atom, 7.85 g/cm³", "Neighbours: Pb has 4 F at 2.53 Å and 5 Br (4 at 3.16 and 1 at 3.46 Å) [1 more Br at 4.11 Å]. Br has 5 Pb (4 at 3.16 and 1 at 3.46 Å). F has 4 Pb at 2.53 Å.", "Formation energy: −1.720 eV per atom, from fcc Pb (space group Fm-3m), solid Br₂ (space group Cmce) and F₂ molecules.", "Magnetism: no moments.", "r²SCAN had relaxed the crystal to 22.53 Å³ per atom.", "Band gap (HSEsol): 3.37 eV, direct, at Z. Spin–orbit coupling, which is left out, may narrow this gap. In our tests on 186 insulators with lead, pooled over methods from PBE and r²SCAN to hybrids and G₀W₀, it took 0.3 eV off the gap in the median, and up to 1.4. On this structure r²SCAN's gap is 2.97 eV, and direct."]}, "run_times": {"this_calculation": ["r²SCAN single point, 3 runs (6 atoms): from 3 s (32 k-points) to 8 s (64 k-points, spin-polarised) on 4 vCPUs (AMD EPYC), summing to 17 s.", "r²SCAN relaxation, 2 runs (6 atoms): 7 s (294 k-points, 3 steps) and 8 s (64 k-points, 6 steps) on 4 vCPUs (AMD EPYC).", "HSEsol relaxation (6 atoms, 32 k-points, 7 steps): 3.9 min on 16 vCPUs (Intel Xeon).", "r²SCAN single point with band energies, 2 runs (6 atoms, 64 k-points): 5 s (bands at 22 k-points) and 6 s (bands at 65 k-points) on 4 vCPUs (AMD EPYC).", "HSEsol single point with band energies (6 atoms, 64 k-points, bands at 3 k-points): 14 s on 16 vCPUs (AMD EPYC).", "Together these used 70 vCPU-minutes."]}}